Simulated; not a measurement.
{"formula": "Zr20Si13", "space_group": "P2/m", "property": "relaxed structure and formation energy", "method": {"name": "r²SCAN", "program": "dft", "known_error": "On alloys and other crystals with few anions or none in our tests, it missed measured formation enthalpies by 0.05 eV per atom and volumes by 1.5% on average. Its competing phases and elements may have used any of our builds. Put on one zero, their energies agreed within 0.13 meV per atom in nine of ten, but about one magnetic run in fifty ended in another state."}, "notes": ["A learned potential took the relaxation's first steps, and DFT finished it. No distortion of lower symmetry was looked for, except any that an order of spins or orbitals brings, so the crystal may be unstable against one.", "The hull is built from a list of measured and predicted phases of these elements, in the same method. Most of those were relaxed by a learned potential and then loosely by DFT, which in a few left the potential's cell as it was.", "In our tests the cohesive energies of 22 transition metals missed by 0.4 eV per atom on average, and a compound carries its elements' errors in proportion.", "The states at the Fermi level are averaged over about 0.1 eV.", "A label such as Zr1 counts that element's sites, in the structure's order.", "The formation energy is relative to ω-Zr (lower in r²SCAN than its usual form) and diamond Si.", "Our list of phases has no other structure of this formula, so none was compared."], "values": {"formation_energy_eV_per_atom": -0.861, "energy_above_hull_meV_per_atom": 58, "cohesive_energy_eV_per_atom": 6.15, "band_gap_eV": 0.0, "states_at_fermi_level_per_eV_per_atom": 0.46, "unenhanced_sommerfeld_coefficient_mJ_per_K2_per_mol_of_atoms": 1.09, "density_g_per_cm3": 5.76, "volume_Å3_per_atom": 19.11, "magnetic_order": "none", "dimensions_of_bonding": 3, "is_polar": false, "nearest_neighbours_Å": {"Zr–Si": 2.58, "Zr–Zr": 2.81}, "neighbours": {"Zr1, Zr2, Zr3 and Zr4": "8 Zr (2 at 2.81 and 6 at 3.29 to 3.37 Å) and 6 Si at 2.84 to 2.89 Å", "Zr5 and Zr8": "6 Si at 2.58 to 3.03 Å and 10 Zr at 3.29 to 3.72 Å", "Zr6 and Zr7": "5 Si at 2.72 to 3.01 Å and 10 Zr at 3.34 to 3.53 Å", "Si1": "6 Zr (2 at 2.58 and 4 at 2.59 Å) [octahedron]", "Si2, Si3, Si4 and Si5": "9 Zr at 2.72 to 3.03 Å"}, "shortest_distances_of_other_pairs_Å": {"Si–Si": 3.29}, "lowest_mixture_of_other_formulas": [{"formula": "Zr3Si2", "space_group": "P4/mbm", "share_of_atoms": 0.909, "formation_energy_eV_per_atom": -0.928, "structure_is_from": "the Materials Project"}, {"formula": "Zr2Si", "space_group": "I4/mcm", "share_of_atoms": 0.091, "formation_energy_eV_per_atom": -0.827, "structure_is_from": "the Materials Project"}], "energy_above_that_mixture_meV_per_atom": 58}, "structure": {"cell": {"a": 5.625, "b": 13.929, "c": 8.051, "beta": 90.01}, "sites": [["Zr", "2i", 0, 0.3342, 0], ["Zr", "2j", 0.5, 0.3352, 0], ["Zr", "2k", 0, 0.1675, 0.5], ["Zr", "2l", 0.5, 0.1682, 0.5], ["Zr", "2m", 0.2611, 0, 0.7365], ["Zr", "2n", 0.2497, 0.5, 0.2445], ["Zr", "4o", 0.2508, 0.3748, 0.6258], ["Zr", "4o", 0.2582, 0.1334, 0.1326], ["Si", "1a", 0, 0, 0], ["Si", "2m", 0.2459, 0, 0.3894], ["Si", "2n", 0.2491, 0.5, 0.8875], ["Si", "4o", 0.2472, 0.1971, 0.804], ["Si", "4o", 0.2493, 0.308, 0.307]], "relaxed_in": "r²SCAN", "before_relaxation": {"source": "a guess, made by putting other elements into another crystal's structure, and relaxing or resizing it with learned potentials", "space_group": "P2/m", "cell": {"a": 5.617, "b": 13.941, "c": 8.047, "beta": 90.07}, "sites": [["Zr", "2i", 0, 0.3343, 0], ["Zr", "2j", 0.5, 0.3355, 0], ["Zr", "2k", 0, 0.1678, 0.5], ["Zr", "2l", 0.5, 0.1685, 0.5], ["Zr", "2m", 0.2633, 0, 0.7392], ["Zr", "2n", 0.2507, 0.5, 0.2448], ["Zr", "4o", 0.2503, 0.3747, 0.6264], ["Zr", "4o", 0.2593, 0.133, 0.1318], ["Si", "1a", 0, 0, 0], ["Si", "2m", 0.2479, 0, 0.3901], ["Si", "2n", 0.2479, 0.5, 0.8886], ["Si", "4o", 0.2492, 0.1974, 0.8036], ["Si", "4o", 0.2505, 0.3078, 0.3067]]}}, "notes_on_the_results": {"notes": ["The relaxed crystal is itself among the listed phases, one built by analogy with a form of Zr₂₀Sn₁₃.", "No lower state came from starting with parallel or opposed spins. The first, coarse run had moments, which died in the relaxation."]}, "run_times": {"relaxation_and_ground_state": ["The learned potential PET-MAD, first guess at the structure, which DFT may not use (33 atoms): 18 s on 4 vCPUs (AMD EPYC).", "r²SCAN single point, 15 runs: from 8 s (33 atoms, 56 k-points, light settings) to 76 s (66 atoms, 28 k-points, spin-polarised, light settings) on 16 vCPUs, summing to 7.3 min.", "r²SCAN relaxation, 2 runs (33 atoms, 60 k-points, spin-polarised, 5 steps): 39 to 66 s each on 16 vCPUs.", "r²SCAN single point with band energies (33 atoms, 80 k-points, bands at 106 k-points): 77 s on 16 vCPUs (Intel Xeon).", "Together these used 2.8 vCPU-hours."]}}